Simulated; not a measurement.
{"formula": "KAg2PSe4", "space_group": "I-42m", "property": "spin–orbit splittings at the band edges", "method": {"name": "r²SCAN with spin–orbit coupling", "program": "dft", "known_error": "In our tests on 11 semiconductors with no atom heavier than tellurium, r²SCAN's split-off energies were typically 5% under the measured ones (in Carrier and Wei, arXiv:cond-mat/0403409), while its gaps are usually too narrow, and its spin splittings have had only one test against measurement (Sakano et al., arXiv:1205.3005)."}, "notes": ["The bands, and so the gap, were made self-consistent with spin–orbit coupling, with no atom moved.", "Coordinates of k are in the reciprocal axes of the conventional cell.", "The remaining notes are on the crystal's structure and ground state.", "r²SCAN+rVV10 puts Cu's and Ag's filled d levels too high, so such a compound's gap is typically 0.6 to 1.1 eV too narrow, and can close."], "caution": "Some of these results are doubtful; see the notes after them.", "structure": {"cell": {"a": 6.961, "c": 8.361}, "sites": [["K", "2a", 0, 0, 0], ["Ag", "4d", 0, 0.5, 0.25], ["P", "2b", 0, 0, 0.5], ["Se", "8i", 0.1875, 0.1875, 0.3531]], "relaxed_in": "r²SCAN+rVV10", "starting_structure": "a calculated one, made by putting other elements into a structure from the Materials Project or the Crystallography Open Database and relaxing it with the learned potential PET-OMat"}, "values": {"r²SCAN_gap_without_the_coupling_eV": 0.69, "r²SCAN_gap_with_the_coupling_eV": 0.68, "valence_top_at": "zone-boundary point k = (0, 0, 1)", "conduction_bottom_at": "Γ", "valence_spin_splitting_meV": 0, "valence_spin_splitting_coefficient_α_eV_Å": 0.1, "conduction_spin_splitting_meV": 0, "conduction_spin_splitting_coefficient_α_eV_Å": 0.07}, "ground_state": {"method": "r²SCAN+rVV10", "program": "dft", "energy_above_hull_meV_per_atom": 2, "magnetic_order": "none"}, "notes_on_the_results": {"notes": ["r²SCAN's gap with the coupling, 0.68 eV, is well under HSE06's with spin–orbit coupling, 1.22, which can make the spin splittings many times too large.", "Without the coupling, neither edge is a threefold level that lies clear of the other bands, so no split-off energy is given.", "Spins at the valence edge: the band's two branches lie within 1 meV of each other. Near the zone-boundary point k = (0, 0, 1) they part by 2αk, with a linear coefficient α of 0.10 eV Å across [0 0 1] and next to nothing along it. The spins turn the opposite way to k as k goes round the point, in Dresselhaus's pattern. Their component along any one axis makes up at most 50% of their squared length, with each direction of k weighted by its splitting squared. Rashba's pattern makes up 0% of the spins' squared length, with the same weights.", "Spins at the conduction edge: the band's two branches lie within 1 meV of each other. Near Γ they part by 2αk, with a linear coefficient α of 0.07 eV Å across [0 0 1] and next to nothing along it. The spins turn the opposite way to k as k goes round the point, in Dresselhaus's pattern. Their component along any one axis makes up at most 50% of their squared length, with each direction of k weighted by its splitting squared. Rashba's pattern makes up 0% of the spins' squared length, with the same weights."]}, "run_times": {"this_property": ["r²SCAN single point, 2 runs (8 atoms): 8 s (75 k-points) and 8 s (192 k-points) on 4 vCPUs.", "r²SCAN single point with band energies, 2 runs (8 atoms, 5×5×5 k-mesh): 8 s (bands at 6 k-points) and 24 s (bands at 66 k-points) on 4 vCPUs (Intel Xeon 6975P-C).", "r²SCAN+SOC single point with band energies (8 atoms, 72 k-points, with a search for the band edges over many further k-points): 22 s on 16 vCPUs (AMD EPYC).", "Together these used 9.1 vCPU-minutes."]}}